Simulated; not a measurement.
{"formula": "Ba3Sr2Ca2", "space_group": "C2/m", "property": "relaxed structure and formation energy", "method": {"name": "r²SCAN", "program": "dft", "known_error": "On alloys and other crystals with few anions or none in our tests, it missed measured formation enthalpies by 0.05 eV per atom and volumes by 1.5% on average. Its competing phases and elements may have used any of our builds. Put on one zero, their energies agreed within 0.13 meV per atom in nine of ten, but about one magnetic run in fifty ended in another state."}, "notes": ["A learned potential took the relaxation's first steps, and DFT finished it. No distortion of lower symmetry was looked for, except any that an order of spins or orbitals brings, so the crystal may be unstable against one.", "The hull is built from a list of measured and predicted phases of these elements, in the same method. Most of those were relaxed by a learned potential and then loosely by DFT, which in a few left the potential's cell as it was.", "The states at the Fermi level are averaged over about 0.1 eV.", "A label such as Ba1 counts that element's sites, in the structure's order.", "The formation energy is relative to bcc Ba, fcc Sr (ferromagnetic in r²SCAN, unlike the real metal; the moments lower that metal by about 8 meV per Sr atom) and fcc Ca.", "Our list of phases has no other structure of this formula, so none was compared."], "caution": "Some of these results are doubtful; see the notes after them.", "structure": {"cell": {"a": 15.594, "b": 4.785, "c": 10.806, "beta": 97.57}, "sites": [["Ba", "2a", 0, 0, 0], ["Ba", "4i", 0.2707, 0, 0.8403], ["Sr", "4i", 0.1375, 0, 0.4396], ["Ca", "4i", 0.4404, 0, 0.2994]], "relaxed_in": "r²SCAN", "before_relaxation": {"source": "a calculated one from the Alexandria database", "space_group": "C2/m", "cell": {"a": 15.321, "b": 4.743, "c": 10.588, "beta": 99.55}, "sites": [["Ba", "2a", 0, 0, 0], ["Ba", "4i", 0.2771, 0, 0.8444], ["Sr", "4i", 0.1369, 0, 0.4399], ["Ca", "4i", 0.4361, 0, 0.2898]]}}, "values": {"formation_energy_eV_per_atom": 0.001, "energy_above_hull_meV_per_atom": 16, "cohesive_energy_eV_per_atom": 1.98, "band_gap_eV": 0.0, "states_at_fermi_level_per_eV_per_atom": 0.33, "unenhanced_sommerfeld_coefficient_mJ_per_K2_per_mol_of_atoms": 0.79, "density_g_per_cm3": 2.77, "volume_Å3_per_atom": 57.09, "magnetic_order": "ferrimagnetic", "kind_of_order_is_decided_in_this_method": false, "net_moment_μB_per_formula_unit": 0.06, "dimensions_of_bonding": 3, "is_polar": false, "nearest_neighbours_Å": {"Sr–Ca": 4.01, "Ba–Ca": 4.19}, "neighbours": {"Ba1": "4 Ca at 4.22 Å, 8 Ba (4 at 4.46, 2 at 4.77 and 2 at 4.79 Å) and 2 Sr at 4.95 Å", "Ba2": "2 Ca at 4.19 Å, 3 Sr (2 at 4.25 and 1 at 4.55 Å) and 7 Ba at 4.32 to 4.79 Å", "Sr": "4 Ca (2 at 4.01 and 2 at 4.03 Å), 4 Ba (2 at 4.25, 1 at 4.55 and 1 at 4.95 Å) and 5 Sr (2 at 4.31, 1 at 4.64 and 2 at 4.79 Å)", "Ca": "4 Sr (2 at 4.01 and 2 at 4.03 Å) and 4 Ba (2 at 4.19 and 2 at 4.22 Å)"}, "lowest_mixture_of_other_formulas": [{"formula": "Ba13Sr2", "space_group": "P-1", "share_of_atoms": 0.494, "formation_energy_eV_per_atom": -0.022, "structure_is_from": "Alexandria"}, {"formula": "Sr2Ca", "space_group": "P-3m1", "share_of_atoms": 0.33, "formation_energy_eV_per_atom": -0.01, "structure_is_from": "our own calculations"}, {"formula": "Ca", "share_of_atoms": 0.176}], "energy_above_that_mixture_meV_per_atom": 16}, "notes_on_the_results": {"notes": ["The relaxed crystal is itself among the listed phases, one from Alexandria.", "The magnetic order is undecided, since a rougher run with opposed spins, which are slight within the atomic spheres, ended near or below parallel spins and wasn't followed up. DFT often gives a metal weak moments that the real one lacks, so this one's may not be real.", "In its magnetic order, a distortion shifts atoms by up to 0.02 Å, which is averaged out in the structure that is given."]}, "run_times": {"relaxation_and_ground_state": ["The learned potential PET-MAD, first guess at the structure, which DFT may not use (7 atoms): 14 s on 4 vCPUs (AMD EPYC).", "r²SCAN single point, 13 runs (7 atoms): from 10 s (96 k-points, light settings) to 1.7 min (96 k-points, spin-polarised, light settings) on 4 vCPUs (AMD EPYC), summing to 12 min.", "r²SCAN single point, 8 runs (14 atoms, spin-polarised, light settings): from 13 s (49 k-points) to 41 s (48 k-points) on 16 vCPUs (AMD EPYC), summing to 3.8 min.", "r²SCAN relaxation, 8 runs: from 18 s (7 atoms, 108 k-points, 8 steps) to 5.8 min (7 atoms, 108 k-points, spin-polarised, 15 steps) on 16 vCPUs (AMD EPYC), summing to 17 min.", "r²SCAN single point with band energies, 2 runs (7 atoms, 240 k-points, spin-polarised): 1.7 min (bands at 178 k-points) and 2.0 min (bands at 115 k-points) on 16 vCPUs (AMD EPYC).", "Together these used 7.2 vCPU-hours."]}}